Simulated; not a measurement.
{"formula": "Rb2MnV2O6Cl2", "space_group": "Iba2", "property": "relaxed structure and formation energy", "method": {"name": "r²SCAN+U (U = 1.7 eV on Mn and 1 eV on V)", "program": "dft", "known_error": "On oxides and halides with a U in our tests, it missed measured formation enthalpies by 0.03 eV per atom and volumes by 1% on average. Its competing phases and elements may have used any of our builds. Put on one zero, their energies agreed within 0.13 meV per atom in nine of ten, but about one magnetic run in fifty ended in another state."}, "notes": ["A learned potential took the relaxation's first steps, and DFT finished it. No distortion of lower symmetry was looked for, except any that an order of spins or orbitals brings, so the crystal may be unstable against one.", "The hull is built from a list of measured and predicted phases of these elements, in the same method. Most of those were relaxed by a learned potential and then loosely by DFT, which in a few left the potential's cell as it was.", "The energies of the metals with a U, and of O₂, F₂ and Cl₂, each have a shift that is fitted to measured formation enthalpies.", "A label such as O1 counts that element's sites, in the structure's order.", "The formation energy is relative to bcc Rb, Mn's fitted energy, V's fitted energy, O₂'s fitted energy and Cl₂'s fitted energy.", "Its gap is called direct or indirect in the zone of the magnetic cell, which is twice as large as the crystal's primitive cell and folds its bands.", "In our tests on oxides of divalent Mn or Ni, the gap in r²SCAN with a U was mostly too narrow, by up to 1.8 eV.", "r²SCAN+U can choose the wrong magnetic order, or give one to a crystal that really has none."], "caution": "Some of these results are doubtful; see the notes after them.", "values": {"formation_energy_eV_per_atom": -2.28, "energy_above_hull_meV_per_atom": 16, "band_gap_eV": 2.38, "gap_is_direct": false, "least_direct_gap_eV": 2.4, "density_g_per_cm3": 3.27, "volume_Å3_per_atom": 19.3, "magnetic_order": "antiferromagnetic", "kind_of_order_is_decided_in_this_method": true, "net_moment_μB_per_formula_unit": 0.0, "dimensions_of_bonding": 3, "is_polar": true, "nearest_neighbours_Å": {"V–O": 1.62, "Mn–O": 2.05, "Mn–Cl": 2.55, "Rb–O": 2.92}, "neighbours": {"Rb": "7 O at 2.92 to 3.63 Å and 4 Cl at 3.33 to 3.55 Å [2 more O at 3.90 to 3.96 Å]", "Mn": "2 O at 2.05 Å (168° apart) and 4 Cl (1 at 2.55, 1 at 2.68 and 2 at 2.71 Å) [MnO₂Cl₄ octahedron, angles 84 to 96°]", "V": "4 O at 1.62 to 1.80 Å [VO₄ tetrahedron, uneven bonds, angles 105 to 114°]", "O1": "1 V at 1.67 Å, 1 Mn at 2.05 Å (V–O–Mn 147°) and 2 Rb at 3.36 and 3.59 Å", "O2": "1 V at 1.62 Å and 3 Rb (1 at 3.00, 1 at 3.20 and 1 at 3.26 Å)", "O3": "2 V at 1.78 and 1.80 Å (129° apart) and 2 Rb at 2.92 and 3.63 Å", "Cl1 and Cl2": "2 Mn at 2.55 to 2.71 Å (176 to 180° apart) and 4 Rb at 3.33 to 3.55 Å"}, "shortest_distances_of_other_pairs_Å": {"V–V": 3.24, "Mn–V": 3.57, "Rb–V": 3.78}, "lowest_mixture_of_other_formulas": [{"formula": "MnV2O6", "space_group": "C2/m", "share_of_atoms": 0.692, "formation_energy_eV_per_atom": -2.333, "structure_is_from": "the Materials Project"}, {"formula": "RbCl", "space_group": "Fm-3m", "share_of_atoms": 0.308, "formation_energy_eV_per_atom": -2.213, "structure_is_from": "the Materials Project"}], "energy_above_that_mixture_meV_per_atom": 16}, "structure": {"cell": {"a": 5.425, "b": 17.695, "c": 10.454}, "sites": [["Rb", "8c", 0.0063, 0.3739, 0], ["Mn", "4a", 0, 0, 0.2271], ["V", "8c", 0.0396, 0.2, 0.763], ["O", "8c", 0.0337, 0.1147, 0.2071], ["O", "8c", 0.0335, 0.1997, 0.9179], ["O", "8c", 0.1599, 0.2746, 0.2088], ["Cl", "4a", 0, 0, 0.4711], ["Cl", "4b", 0, 0.5, 0.2369]], "relaxed_in": "r²SCAN+U (U = 1.7 eV on Mn and 1 eV on V)", "before_relaxation": {"source": "a calculated one from the Alexandria database", "space_group": "Iba2", "cell": {"a": 5.536, "b": 17.968, "c": 10.853}, "sites": [["Rb", "8c", 0.0002, 0.3753, 0], ["Mn", "4a", 0, 0, 0.2325], ["V", "8c", 0.0448, 0.1998, 0.755], ["O", "8c", 0.0218, 0.1132, 0.201], ["O", "8c", 0.0427, 0.2002, 0.9072], ["O", "8c", 0.1595, 0.2723, 0.1999], ["Cl", "4a", 0, 0, 0.4651], ["Cl", "4b", 0, 0.5, 0.2337]]}}, "notes_on_the_results": {"notes": ["Through its 2 O and 4 Cl, Mn shares corners with 4 Mn (Mn–Cl–Mn 176 to 180°) and 2 V. Through its 4 O, V shares corners with 1 Mn and 2 V (V–O–V 129°). That count leaves out Rb.", "Another structure of this formula, one from the Materials Project in space group Cm, lies 7 meV per atom below the crystal. That structure has a formation energy of −2.286 eV per atom and 19.0 Å³ per atom, and is listed with 13 atoms in its primitive cell. On its own mesh of k-points, that structure's gap is 2.4 eV in r²SCAN+U (a full calculation may find another magnetic order, and a gap that differs by about 1 eV).", "Occupations of the d shells' natural orbitals, out of 1 for each spin, with U = 1.7 eV on Mn and 1 eV on V: Mn, majority 1.00, 0.99 × 3, 0.97 and minority 0.11, 0.07, 0.03 × 2, 0.02; V, majority 0.39, 0.36, 0.32, 0.31, 0.28 and minority 0.38, 0.34, 0.31, 0.30, 0.27."]}, "run_times": {"relaxation_and_ground_state": ["The learned potential PET-OMat, first guess at the structure, which DFT may not use (26 atoms): 11 s on 4 vCPUs (Intel Xeon).", "r²SCAN+U single point, 2 runs (26 atoms, 24 k-points, spin-polarised): 24 s and 49 s (light settings) on 4 vCPUs.", "r²SCAN+U single point, 12 runs (spin-polarised): from 14 s (52 atoms, 18 k-points, light settings) to 2.1 min (52 atoms, 48 k-points) on 16 vCPUs, summing to 8.4 min.", "r²SCAN+U relaxation (26 atoms, 24 k-points, spin-polarised, 7 steps): 16 s on 16 vCPUs (AMD EPYC).", "r²SCAN+U single point with band energies, 2 runs (52 atoms, 48 k-points, spin-polarised): 4.4 min (bands at 49 k-points) and 5.3 min (bands at 56 k-points) on 16 vCPUs (Intel Xeon).", "Together these used 5.0 vCPU-hours."]}}